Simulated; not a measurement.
{"formula": "Mg3[BPO4(OH)3]2·6H2O", "space_group": "P-1", "property": "relaxed structure and formation energy", "method": {"name": "r²SCAN+rVV10", "program": "dft", "known_error": "On layered crystals in our tests, it missed measured formation enthalpies by 0.08 eV per atom and volumes by 1.9% on average. Its competing phases and elements may have used any of our builds. Put on one zero, their energies agreed within 0.13 meV per atom in nine of ten, but about one magnetic run in fifty ended in another state."}, "notes": ["The hull is built from a list of measured and predicted phases of these elements, in the same method. Most of those were relaxed by a learned potential and then loosely by DFT, which in a few left the potential's cell as it was.", "The formation energy leaves out zero-point energy, which matters with so much hydrogen.", "A label such as Mg1 counts that element's sites, in the structure's order.", "Our list of phases has no other structure of this formula, so none was compared.", "The gap in r²SCAN+rVV10 is typically 20 to 30% too narrow, by our tests."], "values": {"formation_energy_eV_per_atom": -1.796, "energy_above_hull_meV_per_atom": 0, "cohesive_energy_eV_per_atom": 4.56, "band_gap_eV": 5.86, "gap_is_direct": false, "least_direct_gap_eV": 6.0, "density_g_per_cm3": 2.27, "volume_Å3_per_atom": 8.03, "magnetic_order": "none", "dimensions_of_bonding": 2, "is_polar": false, "nearest_neighbours_Å": {"H–O": 0.98, "B–O": 1.44, "P–O": 1.52, "Mg–O": 2.0}, "neighbours": {"Mg1 and Mg2": "6 O at 2.00 to 2.22 Å [MgO₆ octahedron, uneven bonds, angles 85 to 98°]", "H1, H2, H4, H7 and H9": "1 O at 0.98 Å, facing 1 O at 1.76 to 1.91 Å (O–H···O 163 to 175°)", "H3, H5 and H8": "1 O at 0.99 Å, facing 1 O at 1.66 to 1.71 Å (O–H···O 164 to 176°)", "H6": "1 O at 0.98 Å, facing 1 O at 2.13 Å (O–H···O 167°)", "B": "4 O at 1.44 to 1.50 Å", "P": "4 O at 1.52 to 1.57 Å", "O1": "1 B at 1.50 Å and 1 P at 1.57 Å (B–O–P 130°)", "O2, O3 and O8": "1 P at 1.52 to 1.54 Å and 1 Mg at 2.00 to 2.07 Å", "O4, O6 and O10": "2 H at 0.98 to 0.99 Å (103 to 108° apart) and 1 Mg at 2.09 to 2.22 Å", "O5, O7 and O9": "1 H at 0.98 to 0.99 Å, 1 B at 1.44 to 1.48 Å and 1 Mg at 2.04 to 2.11 Å"}, "lowest_mixture_of_other_formulas": [{"formula": "Mg3(PO4)2·8H2O", "space_group": "C2/m", "share_of_atoms": 0.435, "formation_energy_eV_per_atom": -1.732, "structure_is_from": "the Materials Project"}, {"formula": "Mg3B3P3O12(OH)6·6H2O", "space_group": "R-3c", "share_of_atoms": 0.356, "formation_energy_eV_per_atom": -1.885, "structure_is_from": "the Materials Project"}, {"formula": "MgB2O(OH)6", "space_group": "P4_2/n", "share_of_atoms": 0.126, "formation_energy_eV_per_atom": -1.852, "structure_is_from": "the Materials Project"}, {"formula": "MgB3O3(OH)5·5H2O", "space_group": "P-1", "share_of_atoms": 0.084, "formation_energy_eV_per_atom": -1.586, "structure_is_from": "the Materials Project"}], "energy_above_that_mixture_meV_per_atom": -7}, "measured": ["Measured at an unlisted temperature: a = 6.298 Å, b = 6.348 Å, c = 9.803 Å, α = 83.60°, β = 84.46° and γ = 73.60° (American Mineralogist 76, 1400, 1991; COD 9001362). The relaxed volume is 3.1% smaller. In the measured cell, the relaxed fractional coordinates put every atom but H within 0.10 Å of its measured place, and every H within 0.27 Å. A measured place of H is often rough, above all where it was found with X-rays, which hardly see H and put it too near the atom that it is bonded to.", "Measured: density 2.204 g/cm³ (lüneburgite, triclinic, calculated from X-ray cell).", "Measured: density 2.204 g/cm³ (lünebergite, X-ray density).", "Measured: volume 8.28 Å³/atom (diffraction)."], "structure": {"cell": {"a": 6.25, "b": 6.286, "c": 9.689, "alpha": 83.33, "beta": 83.95, "gamma": 73.34}, "sites": [["Mg", "1a", 0, 0, 0], ["Mg", "2i", 0.3196, 0.3357, 0.3336], ["H", "2i", 0.1368, 0.3416, 0.8465], ["H", "2i", 0.1468, 0.1548, 0.5682], ["H", "2i", 0.158, 0.3869, 0.5998], ["H", "2i", 0.2962, 0.6878, 0.1228], ["H", "2i", 0.3156, 0.6751, 0.4642], ["H", "2i", 0.3464, 0.1352, 0.8546], ["H", "2i", 0.3224, 0.3378, 0.0502], ["H", "2i", 0.4435, 0.6669, 0.8967], ["H", "2i", 0.5161, 0.9065, 0.3655], ["B", "2i", 0.236, 0.8739, 0.2873], ["P", "2i", 0.1367, 0.7551, 0.7218], ["O", "2i", 0.0114, 0.0132, 0.3391], ["O", "2i", 0.0131, 0.5788, 0.7115], ["O", "2i", 0.1716, 0.7678, 0.8741], ["O", "2i", 0.2146, 0.216, 0.9099], ["O", "2i", 0.2298, 0.8441, 0.1405], ["O", "2i", 0.2382, 0.26, 0.5448], ["O", "2i", 0.2806, 0.6612, 0.3692], ["O", "2i", 0.3551, 0.7116, 0.631], ["O", "2i", 0.4025, -0.0058, 0.3035], ["O", "2i", 0.3914, 0.3947, 0.1187]], "relaxed_in": "r²SCAN+rVV10", "before_relaxation": {"source": "a measured one from the Crystallography Open Database", "space_group": "P-1", "cell": {"a": 6.298, "b": 6.348, "c": 9.803, "alpha": 83.6, "beta": 84.46, "gamma": 73.6}, "sites": [["Mg", "1a", 0, 0, 0], ["Mg", "2i", 0.3192, 0.3389, 0.3338], ["H", "2i", 0.1447, 0.3343, 0.8588], ["H", "2i", 0.1717, 0.1767, 0.5581], ["H", "2i", 0.1793, 0.3721, 0.5878], ["H", "2i", 0.2859, 0.7221, 0.1276], ["H", "2i", 0.3051, 0.676, 0.4464], ["H", "2i", 0.3066, 0.1494, 0.8667], ["H", "2i", 0.3362, 0.3476, 0.0656], ["H", "2i", 0.4792, 0.6565, 0.8946], ["H", "2i", 0.4879, 0.922, 0.3599], ["B", "2i", 0.2291, 0.8775, 0.2886], ["P", "2i", 0.1371, 0.7592, 0.7231], ["O", "2i", 0.0041, 0.0099, 0.3372], ["O", "2i", 0.0108, 0.5887, 0.7121], ["O", "2i", 0.172, 0.7729, 0.8737], ["O", "2i", 0.2092, 0.2192, 0.9117], ["O", "2i", 0.2279, 0.8496, 0.1418], ["O", "2i", 0.2413, 0.2677, 0.5438], ["O", "2i", 0.2771, 0.6646, 0.3682], ["O", "2i", 0.354, 0.7105, 0.6351], ["O", "2i", 0.39, 0.0003, 0.3088], ["O", "2i", 0.3911, 0.397, 0.1215]]}}, "notes_on_the_results": {"notes": ["DFT reaches this structure both by itself and after a learned potential has taken the relaxation's first steps. No distortion of lower symmetry was looked for, except any that an order of spins or orbitals brings, so the crystal may be unstable against one.", "Through its 6 O, each Mg shares corners with 2 B and 2 P. Through its 4 O, B shares corners with 3 Mg and 1 P. Through its 4 O, P shares corners with 3 Mg and 1 B.", "The strongest bonds, judged by their lengths, form layers, and the shortest contact between those is H–O at 1.71 Å. Between atoms other than H it is O–O at 2.69 Å.", "The formation energy is relative to hcp Mg, H₂ molecules, α-rhombohedral B, black P (measured enthalpies usually start from red P or else from white P, which lies higher) and O₂ molecules.", "The relaxed crystal is itself among the listed phases, one from the Materials Project, and the Materials Project or the COD lists a sample in its space group.", "No moments survive from a start with parallel spins.", "The band gap is indirect, from the zone-boundary point k = (0.5, 0.5, 0.5) to Γ. The least direct gap lies at Γ. Here k is in the reciprocal axes of the conventional cell."]}, "run_times": {"relaxation_and_ground_state": ["The learned potential PET-MAD, first guess at the structure, which DFT may not use (45 atoms): 31 s on 4 vCPUs (AMD EPYC).", "r²SCAN+rVV10 single point, 2 runs (45 atoms, 32 k-points, spin-polarised): 13 to 15 s each on 16 vCPUs (AMD EPYC).", "r²SCAN+rVV10 relaxation, 4 runs (45 atoms): from 14 s (18 k-points, 7 steps) to 22 s (108 k-points, 2 steps) on 16 vCPUs (AMD EPYC), summing to 70 s.", "r²SCAN+rVV10 single point with band energies, 3 runs (45 atoms, 32 k-points): from 11 s (bands at 15 k-points) to 20 s (bands at 134 k-points) on 16 vCPUs (AMD EPYC), summing to 43 s.", "Together these used 40 vCPU-minutes."]}}